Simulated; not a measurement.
{"formula": "ZrN", "space_group": "Fm-3m", "property": "core-level binding energy in X-ray photoemission", "of": {"line": "N 1s"}, "method": {"name": "HSE06 without the valence electrons' spin–orbit coupling, with a core electron lifted to the Fermi level on one atom in a supercell of 32 atoms, and the valence electrons relaxed (ΔSCF)", "program": "dft", "known_error": "In our tests without moments, this calculation in HSE06 missed 25 measured lines of B to Ti by 0.45 eV on average, mostly on the low side."}, "notes": ["The energies are the calculation's own, with no measured line to set their scale. In the supercell, the DFT code's search for a lower state of the electrons was off. Satellites, vibrations and surfaces are left out.", "The remaining notes are on the crystal's structure and ground state.", "A real form can lie above another if it is made at high pressure or temperature. DFT can also misrank two forms, as r²SCAN puts rutile above anatase, and hcp Co above bcc."], "values": {"binding_energy_from_the_fermi_level_eV": 397.05, "counted_from": "the Fermi level"}, "structure": {"cell": {"a": 4.586}, "sites": [["Zr", "4a", 0, 0, 0], ["N", "4b", 0.5, 0.5, 0.5]], "relaxed_in": "r²SCAN", "starting_structure": "a measured one from the Crystallography Open Database"}, "ground_state": {"method": "r²SCAN", "program": "dft", "energy_above_hull_meV_per_atom": 16, "magnetic_order": "none"}, "notes_on_the_results": {"notes": ["The same calculation in plain r²SCAN gives 397.40 eV. Part of that difference is the core's own, and alike in all of the element's crystals.", "The energies include +0.07 eV, by which a finer search of the k-points moves their zero in the ground state's own functional.", "The remaining notes are on the crystal's structure and ground state.", "The crystal lies 16 meV per atom above another structure of this formula, one from our own calculations in space group P6_3/mmc."]}, "run_times": {"this_property": ["HSE06 single point (2 atoms, 1,024 k-points): 13 s on 16 vCPUs (AMD EPYC).", "HSE06 ΔSCF core-level binding energy from a ground state and a spin-polarised core-hole run (32 atoms, 4×4×4 k-mesh): 4.2 min on 16 vCPUs (AMD EPYC).", "r²SCAN single point (2 atoms, 1,024 k-points): 4 s on 4 vCPUs (Intel Xeon).", "r²SCAN ΔSCF core-level binding energy from a ground state and a spin-polarised core-hole run (32 atoms, 4×4×4 k-mesh): 18 s on 16 vCPUs (AMD EPYC).", "Together these used 76 vCPU-minutes."]}}